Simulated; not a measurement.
{"formula": "Sr3Pt2Ga4", "space_group": "C2/m", "property": "optical response and colour of a metal", "method": {"name": "r²SCAN", "program": "dft", "known_error": "In our tests on 21 metals, its reflectance near 633 nm missed the measured one by 4 percentage points in the median, but by 19 to 28 in copper, TiN and AuAl₂, and in an earlier test by 38 in VN."}, "notes": ["The spectrum is that of independent particles, without local fields or spin–orbit coupling. The free electrons' damping isn't calculated, but taken as 0.1 eV. The transitions between bands are smeared by 0.1 eV, and their lifetimes, which would smooth peaks and dips, are left out.", "A reflectance is a flat surface's at normal incidence, and the colour is that of its mirror reflection in daylight. They and ε are means over polarisations. The film is free-standing and has that mean ε, and the sunlight is AM1.5G. The sphere is far smaller than the wavelength, and a value for a range is a mean over photon energy.", "The lowest plasmon is taken as the first energy at which ε₁ rises through zero with an ε₂ under 2, or under 5 if that zero is sharp. The strongest peak of energy loss can lie far higher. Over 8 eV ε₁ often grazes zero, so the plasmon can be many eV wide, and another zero could have counted. Its energy hasn't been tested against measurement."], "structure": {"cell": {"a": 11.553, "b": 4.312, "c": 9.228, "beta": 109.12}, "sites": [["Sr", "2a", 0, 0, 0], ["Sr", "4i", 0.3917, 0, 0.3113], ["Pt", "4i", 0.3268, 0, 0.6955], ["Ga", "4i", 0.1477, 0, 0.427], ["Ga", "4i", 0.2708, 0, 0.9376]], "relaxed_in": "r²SCAN", "starting_structure": "a calculated one from the Alexandria database"}, "values": {"unscreened_plasma_energy_of_free_electrons_eV": 3.53, "least_unscreened_plasma_energy_over_polarisations_eV": 2.11, "polarisation_of_plasmon_and_onset": "in the direction in which the crystal conducts best", "lowest_plasmon_eV": 11.91, "interband_onset_eV": null, "reflectance_percent": {"450 nm": 48, "550 nm": 55, "633 nm": 53, "650 nm": 53}, "permittivity_at_633_nm": {"ε1": -2.5, "ε2": 15}, "interband_ε2": {"0.5 eV": 43, "0.75 eV": 34, "1 eV": 27, "1.25 eV": 25, "1.5 eV": 21, "2 eV": 15, "3 eV": 8.4, "5 eV": 4.6}, "plasmonic_quality_−ε1/ε2_at_633_nm": 0.17, "colour_CIELAB": {"L*": 78, "a*": -3, "b*": 5, "C*": 6}, "sunlight_absorbed_by_an_opaque_piece_percent": 44, "daylight_through_a_10_nm_film_percent": 32, "width_of_hyperbolic_range_eV": 0.0, "absorption_of_a_small_sphere_in_water_um2_per_um3": {"400 to 700 nm": 22, "700 to 1350 nm": 6.3}, "mean_interband_ε2_from_800_to_2500_nm": 29}, "ground_state": {"method": "r²SCAN", "program": "dft", "energy_above_hull_meV_per_atom": 38, "magnetic_order": "none"}, "notes_on_the_results": {"notes": ["The free electrons' plasma energy is 3.53 eV (4.7 along b, 3.2 at 4° from c and 2.1 nearly perpendicular to the bc plane). The plasmon is given for light polarised in the direction in which the crystal conducts best. With the transitions between bands, the lowest plasmon lies at 11.91 eV, where that polarisation's ε₁ rises through zero and ε₂, with the free electrons' part, is 0.71.", "For light polarised in the direction in which the crystal conducts best, the ε₂ of the transitions between bands is already over 1 at 0.3 eV, the lowest energy that is looked at, so no onset is given. A clear window, in which it stays under 1 just above the plasmon, is looked for only where the plasmon lies under 5 eV.", "At 633 nm, by axis, ε is −7.2 + 15i at 15° from c, −6.7 + 17i along b and 6.4 + 12i at 34° from a. Depending on the polarisation, the reflectance runs from 40 to 60%, a contrast of 20 points.", "The absorption of a small sphere of it in water has no strong, clear peak between 0.5 and 5 eV, but rises to 90 μm² per μm³ by 5 eV. The sphere's plasmon needs ε₁ near −3.5 and a small ε₂.", "From 0.41 eV to 6.66 eV, ε₁ is negative for one polarisation and positive for another, and that is the widest of several such stretches. But to count as hyperbolic it has to be larger in size than ε₂ in both, and no such range is 0.05 eV wide. Within that stretch it comes nearest at 1.82 eV, where ε is −9.7 + 17i at 20° from c and 6.2 + 11i at 39° from a."]}, "run_times": {"this_property": ["r²SCAN single point with independent-particle optics (9 atoms, 288 k-points, 144-point k-mesh for the optics, 147 bands, k·p interpolation between the k-points): 2.5 min on 4 vCPUs (AMD EPYC)."]}}